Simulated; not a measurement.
{"formula": "NdAuSn", "space_group": "P6_3mc", "property": "Bader charges", "method": {"name": "r²SCAN, with Bader's analysis of the density", "program": "our DFT code", "known_error": "In our tests on ten compounds of lanthanides with 4f in the core, our DFT code's charge on the lanthanide was 0.03 to 0.08 e higher than VASP's, and no other element's differed by more."}, "notes": ["A Bader charge is not an oxidation state: in a salt it's usually smaller, and in an alloy it also counts how the atoms share the space.", "Our own script averages the atoms' charges, and gives any maximum of the density on a bond between two like atoms of a non-metal or metalloid to those atoms.", "Electrons between the atoms, as in an electride, count as an atom's unless the density has a maximum there.", "The values leave out spin–orbit coupling.", "The remaining notes are on the crystal's structure and ground state.", "Nd is calculated as trivalent, with its 4f electrons held in the core, so their moment and levels are left out. Its PAW file is pslibrary's, regenerated with an added f projector that was set by agreement with VASP.", "The ground state's values with spin–orbit coupling are our DFT code's without it, plus the changes that VASP finds in r²SCAN, since our DFT code can't add it with our PAW files that hold 4f electrons in the core."], "structure": {"cell": {"a": 4.741, "c": 7.71}, "sites": [["Nd", "2a", 0, 0, 0], ["Au", "2b", "1/3", "2/3", 0.1832], ["Sn", "2b", "1/3", "2/3", 0.7753]], "relaxed_in": "r²SCAN", "starting_structure": "a calculated one from the Materials Project"}, "values": {"mean_charges_e": {"Nd": 1.56, "Au": -1.25, "Sn": -0.3}, "mean_basin_volumes_Å3": {"Nd": 20.7, "Au": 27.9, "Sn": 26.4}}, "ground_state": {"method": "r²SCAN", "program": "our DFT code", "energy_above_hull_meV_per_atom": 22, "magnetic_order_without_4f_moments": "none"}, "notes_on_the_results": {"notes": ["The remaining notes are on the crystal's structure and ground state.", "The crystal lies 22 meV per atom above another structure of this formula, one built by analogy with a form of SmAuSn, in space group F-43m."]}, "run_times": {"this_property": ["Our DFT code, r²SCAN single point with Bader charges (6 atoms, 847 k-points): 24 s on 4 vCPUs (AMD EPYC)."]}}